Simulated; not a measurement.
{"formula": "Ca2ZnSbAs", "space_group": "P2_1/m", "property": "effective masses", "method": {"name": "r²SCAN+rVV10 without spin–orbit coupling or phonons, as the bare bands' conductivity masses, averaged over each edge's carriers at 300 K", "program": "The DFT code and BoltzTraP2 26.3.1", "known_error": "In our tests against HSE06 with spin–orbit coupling, r²SCAN's mean masses were 8% off for the electrons of 12 semiconductors and 13% off for the holes of nine, which were mostly too light."}, "notes": ["A carrier's mass is the harmonic mean over directions.", "The distance to the next band is the least at one k-point, among the states within 0.1 eV of the edge.", "Spin–orbit coupling on its heavy atoms can change the masses markedly.", "Coordinates of k are in the reciprocal axes of the conventional cell.", "The remaining notes are on the crystal's structure and ground state.", "Without spin–orbit coupling, a narrow gap in r²SCAN+rVV10 of a compound of Sb, Te, Hg or Tl can be too wide as well as too narrow."], "values": {"electron_mass_mₑ": 0.66, "electron_masses_by_direction_mₑ": {"along b": 0.46, "at 5° from the normal to the bc plane": 0.66, "at 5° from c": 1.2}, "electron_density_of_states_mass_mₑ": 2.1, "effective_density_of_conduction_states_at_300_K_per_cm3": 7.6e+19, "conduction_bottom_at": "near k = (0.27, 0.49, −0.06)", "distance_to_the_next_conduction_band_eV": 0.0, "hole_mass_mₑ": 0.22, "hole_masses_by_direction_mₑ": {"along b": 0.094, "at 3° from the normal to the bc plane": 0.68, "at 3° from c": 0.73}, "hole_density_of_states_mass_mₑ": 0.34, "effective_density_of_valence_states_at_300_K_per_cm3": 5e+18, "valence_top_at": "Γ", "distance_to_the_next_valence_band_eV": 0.6}, "structure": {"cell": {"a": 7.446, "b": 4.3, "c": 8.848, "beta": 106.04}, "sites": [["Ca", "2e", 0.1772, 0.25, 0.3967], ["Ca", "2e", 0.2219, 0.25, 0.9696], ["Zn", "2e", 0.504, 0.25, 0.7301], ["Sb", "2e", 0.706, 0.25, 0.3043], ["As", "2e", 0.8295, 0.25, 0.8222]], "relaxed_in": "r²SCAN+rVV10", "starting_structure": "a calculated one from the Alexandria database"}, "ground_state": {"method": "r²SCAN+rVV10", "program": "dft", "energy_above_hull_meV_per_atom": 68, "magnetic_order": "none"}, "notes_on_the_results": {"notes": ["Two bands meet at the conduction bottom, to within 5 meV."]}, "run_times": {"this_property": ["r²SCAN+rVV10 single point with band energies, 6 runs (10 atoms, 96 k-points): from 11 s (bands at 63 k-points) to 17 s (bands at 320 k-points) on 16 vCPUs (AMD EPYC), summing to 92 s.", "r²SCAN+rVV10 single point with band energies (10 atoms, 96 k-points, bands at 1 k-point): 16 s on 4 vCPUs (AMD EPYC).", "BoltzTraP2, band interpolation and Boltzmann transport (10 atoms, 3 bands, 678 irreducible k-points): 31 s on 4 vCPUs (AMD EPYC).", "Together these used 28 vCPU-minutes."]}}